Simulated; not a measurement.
{"material": "amorphous SiO₂/largely crystalline HfO₂ with an oxide layer of 50% Ta and 50% Y", "family": "dipole layers between amorphous silica and largely crystalline hafnia", "design": {"dopant": "Y", "codopant": "Ta", "share": 50}, "added_cations_1e14_per_cm2": {"Ta": 3.63, "Y": 3.63}, "method": "Learned potentials made this structure. NEP89 quenched the two films, and PET-MAD relaxed them, and then, with every mass set to 25 u, melted the middle of the stack at 5000 K, held it at 3200 K for 4.5 ps, cooled it to 1400 K in 9 ps and then to 100 K, and relaxed it. r²SCAN at 500 eV (PAW, Γ point, dipole correction) then relaxed it for up to 12 steps, towards 0.12 eV/Å. Atoms tagged 0 stayed where the potentials put them, and those tagged 2 moved as one body. The undoped stacks' and crystalline oxides' values were calculated beforehand in the DFT code, with the same PAW files. A threshold shift is the vacuum step of a blank, which is the same stack with a layer of HfO₂, less this stack's.", "check_against_measurements": "This method missed its check: for six elements, differences between mean shifts were 0.32 V off, where 0.25 was allowed and predicting no change gives 0.44. That supports a large change's direction, and not its size. The other quantities are unchecked. Measured with Y alone, in other stacks: −0.14 V for 0.1 nm of its oxide, and −0.22 V for 0.7 nm (Zheng et al., IEEE Transactions on Electron Devices, 2022).", "limits": "There is no silicon channel, gate metal or fixed charge, and the layer was put at the interface by hand. The potentials have no explicit long-range electrostatics. PET-MAD's energies favour large dipoles more than r²SCAN's do, so it probably exaggerates differences between layers. The slab's free faces can set its gap. The melt's height is fixed by an assumed volume for each oxide, which the added thickness mostly repeats.", "note": "This is one small glass. Its step scatters from glass to glass by 0.6 to 1.2 V, depending on the layer, so only the mean of many is a prediction. A state's shares are as the DFT code divides it among the atoms, and another division would give other shares.", "zero_of_the_shifts": "The blank only adds HfO₂ to HfO₂, which should shift nothing, yet its vacuum step lies 0.26 ± 0.05 V from that of the stack with no layer, for an unknown cause. So the zero of these shifts is unsure by about that much, and those from the blank were mostly more negative than the measured ones. This layer's mean shift is negative from the blank and positive from the stack with no layer, so the calculation doesn't show which way it moves a threshold.", "threshold_shift_of_all_cells_V": {"mean": -0.255, "standard_error": 0.076, "cells": 125, "mean_from_the_stack_with_no_layer": 0.014}, "r2SCAN": {"vacuum_step_hafnia_less_silica_eV": -0.419, "slab_gap_eV": 3.68, "highest_filled_state_shares": {"Si": 0.02, "O": 0.95, "Hf": 0.01, "Y": 0.01, "Ta": 0.0}, "lowest_empty_state_shares": {"Si": 0.42, "O": 0.57, "Hf": 0.0, "Y": 0.01, "Ta": 0.0}, "threshold_shift_V": -1.107, "largest_force_left_eV_per_angstrom": 0.049, "dopants": {"Ta": {"effective_coordination_number": 4.47, "oxygen_bond_angstrom": 1.905, "share_of_its_oxygens_on_Si": 0.17, "share_of_its_oxygens_on_Hf": 0.61}, "Y": {"effective_coordination_number": 5.25, "oxygen_bond_angstrom": 2.244, "share_of_its_oxygens_on_Si": 0.29, "share_of_its_oxygens_on_Hf": 0.53}}, "Si_O_Si_bridges": 43, "oxygens_on_one_Si": 9, "O_O_bonds": 0}, "structure_from_the_learned_potentials": {"cell_angstrom": [10.5, 10.5, 30.0], "elements": "Si Si O O Si O Si O Si Si O O O O O O Si O O Si O O Si O O O O O Si O O O O Si O O Si Si O O Si O Si Si O O Si Si O O O O O O Si O O O O O O O Si O O Si O Si Si O O Si O O O Hf Hf O Hf Hf O Hf Hf O O O O O O Hf O O O O O O O O O Hf Hf O O O Hf Hf O O O Hf O O O O Hf O Hf O O Hf Hf O Hf Hf Hf Hf O O O O O Hf O Hf O O O O O Hf O O O Hf Y O O Ta Y O Ta O O Ta O O O O Y O O Ta O O Y O O O", "tags": "101011110001111000100001101100000001100111100011101010011100011000010001112212221112122122111221222121121112122221211122121121211122221121211122111111111111111111111111", "positions_angstrom": [[8.047, 2.646, 11.789], [3.743, 7.962, 6.369], [10.305, 5.62, 12.445], [6.683, 7.696, 8.264], [8.987, 5.583, 11.584], [1.128, 7.799, 9.712], [7.975, 10.252, 11.017], [2.722, 5.631, 9.436], [7.82, 4.75, 7.422], [2.595, 2.684, 7.699], [5.491, 1.182, 6.536], [4.162, 1.363, 15.284], [3.456, 7.554, 15.0], [6.77, 10.126, 14.968], [8.368, 1.325, 10.824], [7.615, 5.301, 8.941], [2.109, 6.927, 8.679], [10.08, 1.79, 8.535], [6.115, 6.829, 10.659], [6.416, 6.373, 9.149], [4.412, 10.348, 8.498], [3.906, 3.559, 8.018], [4.159, 0.345, 6.961], [7.603, 10.075, 12.566], [6.021, 8.153, 13.084], [9.396, 4.462, 7.259], [4.513, 1.239, 10.733], [4.917, 0.038, 13.146], [6.806, 7.455, 6.653], [1.114, 6.364, 7.547], [6.284, 1.548, 9.032], [2.072, 2.208, 9.135], [2.573, 7.153, 5.517], [4.028, 4.717, 9.139], [5.128, 5.672, 8.486], [0.433, 2.042, 11.242], [9.97, 8.007, 9.809], [6.64, 1.864, 7.467], [7.368, 5.939, 6.397], [4.599, 9.227, 17.102], [3.822, 1.156, 13.703], [8.689, 4.035, 11.15], [0.71, 5.471, 13.754], [9.496, 8.738, 6.725], [3.752, 9.564, 6.069], [1.523, 3.654, 7.025], [6.289, 9.725, 13.512], [0.616, 1.982, 9.733], [4.399, 3.949, 10.524], [0.493, 5.216, 5.329], [7.786, 6.183, 12.498], [6.892, 3.44, 7.19], [4.116, 2.577, 12.87], [9.544, 8.254, 8.286], [1.056, 6.641, 5.955], [9.296, 6.658, 10.385], [9.274, 9.305, 10.584], [2.271, 0.836, 13.541], [3.296, 7.754, 7.934], [2.926, 1.389, 6.808], [8.011, 1.134, 7.069], [6.032, 0.37, 19.049], [4.867, 2.678, 11.454], [10.473, 7.84, 5.772], [5.292, 7.533, 6.037], [9.605, 1.288, 7.041], [10.063, 10.273, 6.659], [5.395, 0.396, 9.684], [0.107, 3.94, 6.321], [7.954, 8.522, 6.182], [10.096, 2.412, 5.933], [6.317, 6.794, 12.275], [3.389, 9.248, 20.83], [9.83, 8.848, 16.683], [1.998, 4.02, 22.854], [8.718, 0.519, 24.236], [10.45, 0.226, 16.95], [4.716, 7.525, 22.66], [3.471, 0.521, 24.245], [6.132, 2.271, 23.135], [8.598, 9.452, 20.38], [1.883, 9.245, 19.372], [2.144, 2.413, 18.921], [9.969, 4.023, 22.649], [0.573, 5.817, 20.914], [9.968, 0.522, 22.653], [4.767, 2.274, 24.612], [5.917, 9.201, 21.0], [4.717, 0.525, 22.657], [0.885, 5.771, 23.135], [1.953, 6.383, 17.15], [10.015, 0.996, 15.195], [0.627, 2.264, 20.986], [9.966, 7.522, 22.65], [1.997, 7.523, 22.855], [1.981, 9.37, 17.204], [10.015, 2.274, 24.609], [7.575, 9.272, 24.659], [7.575, 5.767, 24.664], [3.468, 0.48, 16.929], [6.132, 9.271, 23.137], [8.242, 7.366, 19.041], [0.699, 3.987, 19.03], [2.325, 2.271, 24.671], [9.725, 7.535, 20.51], [9.818, 0.618, 20.604], [5.913, 5.738, 21.047], [2.326, 9.272, 24.67], [0.59, 9.192, 21.028], [3.47, 7.521, 24.247], [7.247, 0.521, 22.844], [4.717, 4.029, 22.66], [1.997, 0.521, 22.857], [5.848, 4.368, 18.939], [0.884, 2.271, 23.139], [5.821, 2.328, 20.944], [6.953, 9.109, 19.284], [3.177, 4.23, 18.756], [10.016, 9.267, 24.61], [8.721, 7.518, 24.236], [9.778, 3.948, 20.479], [7.574, 2.269, 24.658], [4.56, 0.628, 20.51], [4.432, 7.508, 20.606], [0.884, 9.27, 23.138], [1.856, 5.754, 19.222], [7.247, 4.021, 22.845], [4.842, 6.238, 16.953], [3.14, 7.566, 18.955], [9.501, 5.95, 17.113], [7.244, 7.519, 22.852], [3.47, 4.021, 24.246], [10.016, 5.768, 24.606], [8.72, 4.019, 24.234], [8.65, 2.178, 20.364], [0.463, 0.326, 19.021], [4.767, 5.772, 24.621], [3.044, 0.393, 19.095], [2.324, 5.772, 24.666], [4.518, 4.016, 20.495], [8.342, 4.31, 19.002], [6.685, 2.851, 16.562], [4.769, 9.274, 24.616], [6.13, 5.769, 23.143], [4.816, 3.915, 16.872], [1.659, 1.556, 17.089], [4.107, 2.132, 17.912], [3.733, 5.965, 14.035], [7.183, 2.322, 18.631], [8.637, 0.948, 17.532], [3.663, 7.6, 16.94], [6.44, 2.846, 11.742], [8.591, 2.372, 13.275], [0.166, 7.14, 16.636], [5.849, 7.391, 19.151], [6.546, 9.885, 10.246], [2.192, 5.81, 13.056], [0.531, 7.544, 18.959], [0.466, 2.034, 13.558], [3.723, 4.53, 15.083], [5.215, 5.77, 12.882], [7.224, 5.766, 19.54], [0.704, 3.993, 14.308], [3.324, 5.766, 20.738], [7.838, 1.446, 15.332], [3.333, 2.351, 20.632], [8.54, 5.78, 20.956], [0.416, 6.68, 14.789]]}, "structure_after_r2SCAN": {"cell_angstrom": [10.5, 10.5, 30.0], "elements": "Si Si O O Si O Si O Si Si O O O O O O Si O O Si O O Si O O O O O Si O O O O Si O O Si Si O O Si O Si Si O O Si Si O O O O O O Si O O O O O O O Si O O Si O Si Si O O Si O O O Hf Hf O Hf Hf O Hf Hf O O O O O O Hf O O O O O O O O O Hf Hf O O O Hf Hf O O O Hf O O O O Hf O Hf O O Hf Hf O Hf Hf Hf Hf O O O O O Hf O Hf O O O O O Hf O O O Hf Y O O Ta Y O Ta O O Ta O O O O Y O O Ta O O Y O O O", "tags": "101011110001111000100001101100000001100111100011101010011100011000010001112212221112122122111221222121121112122221211122121121211122221121211122111111111111111111111111", "positions_angstrom": [[8.151, 2.563, 11.806], [3.743, 7.962, 6.369], [10.475, 5.625, 12.508], [6.683, 7.696, 8.264], [9.182, 5.496, 11.602], [1.167, 7.834, 9.687], [8.018, 10.18, 10.988], [2.719, 5.625, 9.431], [7.82, 4.75, 7.422], [2.595, 2.684, 7.699], [5.491, 1.182, 6.536], [4.278, 0.998, 15.214], [3.739, 7.19, 15.074], [6.913, 9.982, 14.946], [8.394, 1.253, 10.807], [7.615, 5.301, 8.941], [2.109, 6.927, 8.679], [10.08, 1.79, 8.535], [6.165, 6.787, 10.679], [6.416, 6.373, 9.149], [4.412, 10.348, 8.498], [3.906, 3.559, 8.018], [4.159, 0.345, 6.961], [7.725, 9.926, 12.535], [6.168, 7.996, 13.12], [9.396, 4.462, 7.259], [4.569, 1.235, 10.74], [5.093, -0.114, 13.032], [6.806, 7.455, 6.653], [1.114, 6.364, 7.547], [6.284, 1.548, 9.032], [2.072, 2.208, 9.135], [2.573, 7.153, 5.517], [4.028, 4.717, 9.139], [5.128, 5.672, 8.486], [0.486, 1.756, 11.23], [10.01, 7.954, 9.796], [6.64, 1.864, 7.467], [7.368, 5.939, 6.397], [5.029, 8.92, 17.101], [3.993, 0.98, 13.616], [8.916, 3.923, 11.207], [0.904, 5.217, 13.759], [9.496, 8.738, 6.725], [3.752, 9.564, 6.069], [1.523, 3.654, 7.025], [6.432, 9.577, 13.492], [0.634, 1.89, 9.727], [4.428, 3.93, 10.523], [0.493, 5.216, 5.329], [7.93, 6.077, 12.444], [6.892, 3.44, 7.19], [4.333, 2.474, 12.914], [9.544, 8.254, 8.286], [1.056, 6.641, 5.955], [9.462, 6.542, 10.362], [9.305, 9.227, 10.569], [2.46, 0.68, 13.334], [3.296, 7.754, 7.934], [2.926, 1.389, 6.808], [8.011, 1.134, 7.069], [6.466, 0.005, 19.152], [4.977, 2.671, 11.446], [10.473, 7.84, 5.772], [5.292, 7.533, 6.037], [9.605, 1.288, 7.041], [10.063, 10.273, 6.659], [5.42, 0.376, 9.683], [0.107, 3.94, 6.321], [7.954, 8.522, 6.182], [10.096, 2.412, 5.933], [6.442, 6.655, 12.284], [3.886, 8.909, 20.902], [10.263, 8.516, 16.765], [2.522, 3.658, 22.959], [9.241, 0.157, 24.341], [10.775, -0.08, 17.002], [5.24, 7.163, 22.765], [3.995, 0.159, 24.35], [6.656, 1.909, 23.24], [9.087, 9.106, 20.525], [2.356, 8.902, 19.438], [2.646, 2.089, 18.966], [10.492, 3.661, 22.754], [1.089, 5.47, 21.015], [10.491, 0.16, 22.758], [5.291, 1.912, 24.717], [6.418, 8.843, 21.116], [5.24, 0.163, 22.762], [1.408, 5.409, 23.24], [2.372, 6.025, 17.258], [10.287, 0.675, 15.219], [1.14, 1.888, 21.071], [10.489, 7.16, 22.755], [2.521, 7.161, 22.96], [2.459, 8.954, 17.276], [10.539, 1.912, 24.715], [8.099, 8.91, 24.764], [8.098, 5.405, 24.769], [3.846, 0.139, 16.938], [6.655, 8.909, 23.242], [8.741, 7.035, 19.188], [1.199, 3.649, 19.133], [2.848, 1.91, 24.776], [10.228, 7.195, 20.634], [10.331, 0.253, 20.711], [6.44, 5.384, 21.148], [2.849, 8.91, 24.775], [1.113, 8.834, 21.132], [3.993, 7.159, 24.352], [7.77, 0.159, 22.949], [5.241, 3.667, 22.765], [2.52, 0.159, 22.962], [6.329, 4.031, 19.045], [1.408, 1.909, 23.244], [6.32, 1.974, 21.028], [7.452, 8.772, 19.416], [3.685, 3.91, 18.852], [10.54, 8.906, 24.715], [9.244, 7.156, 24.341], [10.284, 3.58, 20.578], [8.097, 1.907, 24.764], [5.023, 0.266, 20.608], [4.934, 7.171, 20.704], [1.407, 8.908, 23.243], [2.358, 5.417, 19.329], [7.771, 3.659, 22.95], [5.279, 5.966, 17.008], [3.629, 7.218, 19.045], [9.882, 5.627, 17.213], [7.767, 7.157, 22.957], [3.993, 3.659, 24.351], [10.539, 5.407, 24.712], [9.244, 3.657, 24.34], [9.165, 1.804, 20.427], [0.843, -0.143, 19.066], [5.29, 5.41, 24.726], [3.492, 0.066, 19.163], [2.847, 5.41, 24.771], [5.022, 3.68, 20.609], [8.84, 3.946, 19.118], [7.061, 2.543, 16.688], [5.292, 8.912, 24.721], [6.653, 5.407, 23.248], [5.242, 3.678, 16.984], [2.009, 1.171, 17.195], [4.48, 1.811, 17.862], [3.959, 5.605, 14.108], [7.62, 1.983, 18.762], [8.987, 0.596, 17.595], [4.069, 7.31, 17.005], [6.564, 2.887, 11.653], [8.66, 2.181, 13.284], [0.58, 6.794, 16.767], [6.345, 7.06, 19.249], [6.578, 9.857, 10.215], [2.421, 5.417, 13.107], [0.994, 7.196, 19.055], [0.602, 1.726, 13.519], [4.059, 4.196, 15.197], [5.41, 5.569, 12.9], [7.743, 5.42, 19.651], [0.745, 3.709, 14.2], [3.835, 5.429, 20.846], [8.121, 1.19, 15.389], [3.842, 2.012, 20.676], [9.058, 5.419, 21.065], [0.78, 6.352, 14.907]]}, "run_times": ["melt and quench of 2 cells with the learned potential PET-MAD, 64 runs (168 atoms): 2,266 to 6,217 s each on 4 vCPUs (AMD EPYC, Intel Xeon).", "r²SCAN relaxation, 128 runs (168 atoms): 132 to 744 s each on 16 vCPUs (AMD EPYC, Intel Xeon).", "HSE06 single point, 4 runs (168 atoms): 416 to 631 s each on 16 vCPUs (AMD EPYC)."]}